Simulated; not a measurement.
{"formula": "La8AuSn2", "space_group": "C2/m", "property": "Bader charges", "method": {"name": "r²SCAN, with Bader's analysis of the density", "program": "our DFT code", "known_error": "In our tests on over 100 crystals, our DFT code's and VASP's mean charges of an element differed by 0.01 e in the median, and by about 0.3 e at most, in perchlorates, where our DFT code's match a calculation with all the electrons."}, "notes": ["Sites are numbered by element in the order of the structure's list, and are given only where an element's atoms differ by 0.05 e or more.", "A Bader charge is not an oxidation state: in a salt it's usually smaller, and in an alloy it also counts how the atoms share the space.", "Our own script averages the atoms' charges, and gives any maximum of the density on a bond between two like atoms of a non-metal or metalloid to those atoms.", "Electrons between the atoms, as in an electride, count as an atom's unless the density has a maximum there.", "The values leave out spin–orbit coupling."], "structure": {"cell": {"a": 20.315, "b": 5.311, "c": 7.069, "beta": 106.31}, "sites": [["La", "4i", 0.0902, 0, 0.4653], ["La", "4i", 0.1536, 0, 0.9932], ["La", "4i", 0.2827, 0, 0.6902], ["La", "4i", 0.4866, 0, 0.2168], ["Au", "2a", 0, 0, 0], ["Sn", "4i", 0.3234, 0, 0.2614]], "relaxed_in": "r²SCAN", "starting_structure": "a calculated one from the Alexandria database"}, "values": {"mean_charges_e": {"La": 0.75, "Au": -2.18, "Sn": -1.92}, "charges_of_unlike_sites_e": {"La1": 0.64, "La2": 0.86, "La3": 0.76, "La4": 0.75}, "mean_basin_volumes_Å3": {"La": 30.7, "Au": 37.5, "Sn": 41.5}}, "ground_state": {"method": "r²SCAN", "program": "our DFT code", "energy_above_hull_meV_per_atom": 51, "magnetic_order": "none"}, "run_times": {"this_property": ["Our DFT code, r²SCAN single point with Bader charges (11 atoms, 240 k-points): 22 s on 16 vCPUs (AMD EPYC)."]}}